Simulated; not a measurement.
{"formula": "HfTiP2", "space_group": "P6_3mc", "property": "Bader charges", "method": {"name": "r²SCAN, with Bader's analysis of the density", "program": "our DFT code", "known_error": "In our tests on over 100 crystals, our DFT code's and VASP's mean charges of an element differed by 0.01 e in the median, and by about 0.3 e at most, in perchlorates, where our DFT code's match a calculation with all the electrons."}, "notes": ["Sites are numbered by element in the order of the structure's list, and are given only where an element's atoms differ by 0.05 e or more.", "A Bader charge is not an oxidation state: in a salt it's usually smaller, and in an alloy it also counts how the atoms share the space.", "Our own script averages the atoms' charges, and gives any maximum of the density on a bond between two like atoms of a non-metal or metalloid to those atoms.", "Electrons between the atoms, as in an electride, count as an atom's unless the density has a maximum there.", "The values leave out spin–orbit coupling."], "structure": {"cell": {"a": 3.591, "c": 12.001}, "sites": [["Hf", "2b", "1/3", "2/3", 0], ["Ti", "2b", "1/3", "2/3", 0.2673], ["P", "2a", 0, 0, 0.3757], ["P", "2b", "1/3", "2/3", 0.6382]], "relaxed_in": "r²SCAN", "starting_structure": "a calculated one from the Open Quantum Materials Database"}, "values": {"mean_charges_e": {"Hf": 1.76, "Ti": 1.52, "P": -1.64}, "charges_of_unlike_sites_e": {"P1": -1.76, "P2": -1.52}, "mean_basin_volumes_Å3": {"Hf": 13.0, "Ti": 9.8, "P": 22.1}}, "ground_state": {"method": "r²SCAN", "program": "our DFT code", "energy_above_hull_meV_per_atom": 5, "magnetic_order": "none"}, "run_times": {"this_property": ["Our DFT code, r²SCAN single point with Bader charges (8 atoms, 784 k-points): 30 s on 4 vCPUs (AMD EPYC)."]}}